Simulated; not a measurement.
{"formula": "MgTe", "space_group": "R-3m", "property": "large polarons", "method": {"name": "r²SCAN+rVV10, by Fröhlich's model and Feynman's solution of it, from the band masses, the Born charges and the vibrations at Γ, with the response to a field in r²SCAN", "program": "dft", "known_error": "In our tests on six simple semiconductors and halides, the electrons' coupling lay within 20% of the value that follows from measurements in five (listed by Devreese, arXiv:cond-mat/0004497) and was half of it in CuCl (whose measured phonon we took from memory), and holes, edges of d or f bands and compounds of Pb, Bi or Po weren't tested."}, "notes": ["Spin–orbit coupling is left out. Where an edge is made of the levels of Te, other than s levels, it can change that carrier's mass severalfold, and the other values change with the mass.", "Masses are in electron masses, at the polar phonons' energy from each band edge, and α is the Fröhlich coupling. The model leaves out short-range forces, which can trap a carrier whatever its α.", "Here k is in the reciprocal vectors of the cell that is given.", "The remaining notes are on the crystal's structure and ground state.", "The gap in r²SCAN+rVV10 is typically 20 to 30% too narrow, by our tests.", "With spin–orbit coupling a gap in r²SCAN+rVV10 is usually too narrow, so it needn't be nearer the real one than the gap without."], "caution": "The crystal's structure or ground state is in some doubt; see the notes after the results.", "values": {"electron_frohlich_coupling": 0.684, "electron_polaron_binding_meV": 24, "electron_polaron_mass_m_e": 0.44, "hole_frohlich_coupling": 0.985, "hole_polaron_binding_meV": 36, "hole_polaron_mass_m_e": 0.72, "mean_longitudinal_polar_phonon_meV": 36}, "structure": {"cell": {"a": 4.633, "c": 21.358}, "sites": [["Mg", "6c", 0, 0, 0.1173], ["Te", "6c", 0, 0, 0.2526]], "relaxed_in": "r²SCAN+rVV10", "starting_structure": "a calculated one from the Alexandria database"}, "ground_state": {"method": "r²SCAN+rVV10", "program": "dft", "energy_above_hull_meV_per_atom": 71, "magnetic_order": "none"}, "notes_on_the_results": {"notes": ["ε∞ is 4.96 and ε₀ is 6.84, and 1/ε∞ − 1/ε₀, as a mean over directions, is 0.0545. The longitudinal polar modes that screen most lie at about 35 meV.", "Electrons, at the zone-boundary point k = (0, 0.5, 1): the conductivity mass is 0.38, and α uses ⟨√m⟩² = 0.42. Summed over the polar modes, α is 0.68, and with a mean phonon of 35 meV the length √(ħ/2mω) is 16.1 Å. The polaron is bound by 24.4 meV, and its mass is 0.44. With the band's anisotropy, the coupling is taken to add to the polaron's mass as α = 0.77 would in a round band. By direction and band, the masses run from about 0.22 to 0.66 or more, so one mass stands for them only roughly.", "Holes, at Γ: the conductivity mass is 0.55, and α uses ⟨√m⟩² = 0.81. Summed over the polar modes, α is 0.99, and with a mean phonon of 36 meV the length √(ħ/2mω) is 11.4 Å. The polaron is bound by 35.9 meV, and its mass is 0.72. With the band's anisotropy, the coupling is taken to add to the polaron's mass as α = 1.47 would in a round band. By direction and band, the masses run from about 0.20 to 2.2 or more, so one mass stands for them only roughly.", "The remaining notes are on the crystal's structure and ground state.", "The crystal lies 71 meV per atom above another structure of this formula, a measured one (COD 1538744) in space group P6_3mc."]}, "run_times": {"this_property": ["r²SCAN+rVV10 finite-difference Γ-point phonons with their ground state (4 atoms, 108 k-points): 15 s on 16 vCPUs (Intel Xeon).", "r²SCAN DFPT permittivity and Born charges with their ground state (4 atoms, 108 k-points, further k-points of its own for the field's response): 78 s on 4 vCPUs (Intel Xeon).", "r²SCAN+rVV10 single point with band energies, 2 runs (4 atoms, 108 k-points): 11 s (bands at 98 k-points) and 11 s (bands at 56 k-points) on 4 vCPUs (Intel Xeon).", "Together these used 11 vCPU-minutes."]}}